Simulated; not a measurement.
{"formula": "BaCuS3", "space_group": "P2_1", "property": "surface energy and work function", "of": {"face": "(0 1 0)", "terminations": ["S, with S at 0.56 Å and BaCuS at 1.24 Å beneath it as cut", "BaCuS, with S at 0.68 Å beneath it as cut"]}, "method": {"name": "r²SCAN+rVV10 on a slab", "program": "dft", "known_error": "In our r²SCAN tests, work functions were 0.2 eV too low on average and up to 0.7 (37 faces of 16 crystals), and five elements' mean surface energies within 21% of measurement; compounds' are untested."}, "notes": ["The surface stress is rough: in our test on one face of a metal, it went from 0.8 to 1.9 N/m with the mesh and the thickness.", "The cut breaks 10.5 Ba–S (3.18 to 3.30 Å) and 2.6 Cu–S (2.25 Å) bonds per nm², for the two new faces together.", "The slab's two sides differ, so its energy and stress are their means, and any pair of numbers is in the order of the terminations.", "The slab is bare and stoichiometric. A learned potential (PET-OMat) chose its cut and starting positions, from which r²SCAN+rVV10 relaxed it, with its middle held. A reconstruction may have been missed, and no other thickness was tried."], "structure": {"cell": {"a": 4.926, "b": 6.29, "c": 7.888, "beta": 100.91}, "sites": [["Ba", "2a", 0.2556, 0, 0.2573], ["Cu", "2a", 0.4536, -0.0016, 0.845], ["S", "2a", 0.0984, 0.8928, 0.6399], ["S", "2a", 0.3008, 0.5041, 0.3764], ["S", "2a", 0.2991, 0.3035, 0.9419]], "relaxed_in": "r²SCAN+rVV10", "starting_structure": "a calculated one from the Alexandria database", "slab": {"atoms": 20, "thickness_A": 12.6, "surface_cell": {"a": 4.93, "b": 7.89, "gamma": 79.1}}}, "values": {"mean_surface_energy_J_per_m2": 0.62, "work_function_eV": [5.51, 4.05], "mean_tensile_surface_stress_averaged_over_directions_N_per_m": 0.2, "outer_atoms_move_out_from_slab_middle_A": [{"S": -0.35}, {"Cu": -0.28, "Ba": -0.39, "S": 0.59}]}, "ground_state": {"method": "r²SCAN+rVV10", "program": "dft", "energy_above_hull_meV_per_atom": 64, "magnetic_order": "none"}, "run_times": {"this_property": ["The learned potential PET-OMat, first guess at the structure, which DFT may not use (10 atoms): 13 s on 4 vCPUs (AMD EPYC).", "The learned potential PET-OMat, screening and relaxations of candidate slabs, 4 runs (at most 112 atoms): from 37 s (1 face) to 4.7 min (12 faces) on 16 vCPUs, summing to 7.8 min.", "r²SCAN+rVV10 relaxation in a fixed cell, 4 runs (cell with vacuum): from 34 s (20 atoms, 48 k-points, 4 steps) to 2.2 min (30 atoms, 30 k-points, 8 steps) on 16 vCPUs, summing to 4.6 min.", "r²SCAN+rVV10 single point, 4 runs: from 29 s (20 atoms, 99 k-points, cell with vacuum) to 69 s (20 atoms, 77 k-points, cell with vacuum) on 16 vCPUs, summing to 3.2 min.", "r²SCAN+rVV10 single point, 3 runs: from 71 s (10 atoms, 882 k-points) to 3.6 min (30 atoms, 63 k-points, cell with vacuum) on 4 vCPUs, summing to 7.2 min.", "Together these used 4.7 vCPU-hours.", "These runs were for 4 cuts of its faces together."]}}